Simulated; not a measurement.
{"material": "amorphous SiO₂/largely crystalline HfO₂ with an oxide layer of 50% Mg and 50% Nb", "family": "dipole layers between amorphous silica and largely crystalline hafnia", "design": {"dopant": "Nb", "codopant": "Mg", "share": 50}, "added_cations_1e14_per_cm2": {"Mg": 3.63, "Nb": 3.63}, "method": "Learned potentials made this structure. NEP89 quenched the two films, and PET-MAD relaxed them, and then, with every mass set to 25 u, melted the middle of the stack at 5000 K, held it at 3200 K for 4.5 ps, cooled it to 1400 K in 9 ps and then to 100 K, and relaxed it. r²SCAN at 500 eV (PAW, Γ point, dipole correction) then relaxed it for up to 12 steps, towards 0.12 eV/Å. Atoms tagged 0 stayed where the potentials put them, and those tagged 2 moved as one body. The undoped stacks' and crystalline oxides' values were calculated beforehand in the DFT code, with the same PAW files. A threshold shift is the vacuum step of a blank, which is the same stack with a layer of HfO₂, less this stack's.", "check_against_measurements": "This method missed its check: for six elements, differences between mean shifts were 0.32 V off, where 0.25 was allowed and predicting no change gives 0.44. That supports a large change's direction, and not its size. The other quantities are unchecked. No measured shift was compared for Nb.", "limits": "There is no silicon channel, gate metal or fixed charge, and the layer was put at the interface by hand. The potentials have no explicit long-range electrostatics. PET-MAD's energies favour large dipoles more than r²SCAN's do, so it probably exaggerates differences between layers. The slab's free faces can set its gap. The melt's height is fixed by an assumed volume for each oxide, which the added thickness mostly repeats.", "note": "This is one small glass. Its step scatters from glass to glass by 0.6 to 1.2 V, depending on the layer, so only the mean of many is a prediction. A state's shares are as the DFT code divides it among the atoms, and another division would give other shares.", "zero_of_the_shifts": "The blank only adds HfO₂ to HfO₂, which should shift nothing, yet its vacuum step lies 0.26 ± 0.05 V from that of the stack with no layer, for an unknown cause. So the zero of these shifts is unsure by about that much, and those from the blank were mostly more negative than the measured ones. This layer's mean shift is negative from the blank and positive from the stack with no layer, so the calculation doesn't show which way it moves a threshold.", "threshold_shift_of_all_cells_V": {"mean": -0.062, "standard_error": 0.082, "cells": 128, "mean_from_the_stack_with_no_layer": 0.203}, "r2SCAN": {"vacuum_step_hafnia_less_silica_eV": -1.619, "slab_gap_eV": 3.388, "highest_filled_state_shares": {"O": 0.95, "Si": 0.04, "Hf": 0.0, "Nb": 0.0, "Mg": 0.01}, "lowest_empty_state_shares": {"O": 0.34, "Si": 0.0, "Hf": 0.08, "Nb": 0.57, "Mg": 0.01}, "threshold_shift_V": 0.236, "largest_force_left_eV_per_angstrom": 0.048, "dopants": {"Mg": {"effective_coordination_number": 4.46, "oxygen_bond_angstrom": 1.999, "share_of_its_oxygens_on_Si": 0.44, "share_of_its_oxygens_on_Hf": 0.62}, "Nb": {"effective_coordination_number": 4.64, "oxygen_bond_angstrom": 1.911, "share_of_its_oxygens_on_Si": 0.11, "share_of_its_oxygens_on_Hf": 0.79}}, "Si_O_Si_bridges": 44, "oxygens_on_one_Si": 8, "O_O_bonds": 0}, "structure_from_the_learned_potentials": {"cell_angstrom": [10.5, 10.5, 29.0], "elements": "O O O O O O O O Si O Si O O O Si O Si O O Si O Si O O Si Si Si O O O Si O O O Si O Si O O O Si O O O O O O O O Si Si Si Si O Si O O O O Si O O Si O Si O Si O O O Si Si Hf O O Hf Hf O O O O Hf O O O O O Hf O Hf O O O O Hf O O Hf O Hf O Hf O O O O O O Hf O O O O Hf Hf Hf O Hf O O Hf O O O Hf O Hf O O O Hf Hf O O Hf O Hf O O O Hf O Hf O O O Nb O O O Nb O Nb O O O O Nb Mg O Mg O Mg Mg O O", "tags": "0010101011011011001010000001111001010101011010001010001011110011101010112121222212122121111211212112121222112222121121221121221221221121111212111111111111111111111111", "positions_angstrom": [[5.346, 7.885, 5.542], [6.791, 5.822, 5.943], [8.851, 10.348, 10.086], [0.037, 2.566, 6.758], [7.951, 5.444, 12.657], [3.437, 4.273, 8.177], [0.691, 4.395, 11.996], [1.665, 0.792, 5.79], [1.638, 0.037, 11.231], [6.541, 0.846, 10.415], [1.586, 2.216, 6.552], [7.383, 5.248, 9.988], [0.96, 0.376, 9.792], [2.336, 8.826, 7.289], [7.33, 10.296, 9.438], [1.645, 3.414, 9.862], [7.77, 0.373, 6.391], [4.191, 5.452, 5.919], [6.99, 3.322, 11.478], [1.474, 7.513, 7.765], [5.148, 1.802, 12.387], [8.383, 5.905, 6.212], [7.542, 0.557, 7.987], [5.347, 9.317, 7.739], [9.937, 8.491, 6.002], [5.214, 8.133, 8.853], [2.143, 9.734, 5.928], [3.547, 8.533, 15.653], [5.486, 5.585, 11.832], [4.23, 8.016, 10.056], [10.03, 0.794, 10.562], [5.153, 6.782, 7.938], [8.458, 3.424, 8.078], [3.182, 3.656, 12.29], [2.932, 2.97, 8.992], [2.772, 0.987, 11.833], [5.375, 6.476, 6.341], [9.715, 6.749, 14.04], [8.534, 5.994, 7.838], [2.244, 9.036, 11.436], [9.028, 3.075, 6.58], [0.244, 7.541, 11.767], [9.938, 4.838, 9.739], [8.937, 9.77, 6.092], [2.581, 6.324, 11.656], [9.098, 7.178, 5.466], [3.725, 9.862, 5.487], [1.899, 6.135, 6.985], [9.828, 2.394, 10.617], [8.52, 4.809, 8.948], [8.204, 6.117, 14.089], [2.922, 4.879, 6.746], [5.168, 9.394, 6.11], [10.449, 7.977, 7.457], [10.401, 8.021, 13.297], [0.84, 8.941, 5.223], [6.719, 8.781, 9.533], [0.204, 0.338, 12.028], [4.949, 0.089, 16.504], [2.157, 4.902, 12.508], [6.382, 10.398, 5.677], [2.355, 1.893, 7.939], [1.656, 7.524, 10.966], [4.014, 2.449, 10.066], [6.636, 1.797, 11.718], [8.192, 1.866, 5.883], [3.78, 2.281, 11.679], [2.261, 3.598, 5.955], [1.539, 7.33, 9.387], [8.988, 4.465, 5.728], [0.254, 3.748, 10.57], [6.875, 4.941, 11.512], [3.87, 2.352, 23.351], [4.034, 6.447, 19.046], [2.581, 4.105, 23.721], [7.916, 2.44, 19.511], [1.205, 4.104, 22.252], [0.082, 9.354, 21.955], [7.862, 5.847, 21.761], [7.857, 9.349, 21.76], [1.438, 0.5, 20.168], [3.867, 9.352, 23.352], [3.625, 0.884, 18.904], [5.336, 5.853, 21.954], [5.021, 7.602, 23.773], [8.962, 4.19, 19.188], [2.609, 9.352, 21.769], [9.122, 4.316, 17.067], [3.304, 0.776, 14.471], [1.646, 5.604, 15.938], [10.102, 9.402, 18.078], [7.827, 7.601, 23.713], [9.182, 0.831, 19.441], [9.642, 0.652, 15.47], [1.204, 7.605, 22.253], [7.096, 7.259, 14.6], [2.576, 0.602, 23.723], [8.336, 9.381, 19.656], [4.516, 8.986, 18.924], [3.872, 5.852, 23.349], [1.398, 5.762, 18.232], [6.456, 4.104, 22.246], [6.704, 0.539, 20.169], [10.267, 7.605, 23.777], [5.023, 4.103, 23.774], [2.579, 7.605, 23.725], [2.102, 5.369, 14.031], [1.36, 4.108, 20.23], [9.115, 9.352, 23.344], [2.612, 5.856, 21.768], [0.085, 2.354, 21.955], [5.331, 9.354, 21.956], [6.527, 4.13, 20.089], [9.117, 2.353, 23.345], [10.201, 0.936, 17.551], [5.224, 3.899, 18.195], [5.018, 0.604, 23.776], [5.653, 0.136, 18.46], [7.825, 0.605, 23.709], [10.266, 0.603, 23.773], [5.601, 8.746, 14.936], [9.138, 9.074, 13.275], [7.828, 4.106, 23.722], [6.79, 7.619, 20.112], [6.448, 0.604, 22.244], [7.859, 2.361, 21.761], [2.696, 9.502, 19.633], [0.088, 5.855, 21.96], [10.27, 4.102, 23.775], [7.275, 9.598, 18.034], [1.202, 0.604, 22.251], [9.117, 5.851, 23.347], [9.312, 7.553, 19.851], [1.586, 7.568, 20.107], [6.451, 7.604, 22.243], [6.226, 2.206, 18.283], [7.789, 5.964, 19.588], [3.965, 2.888, 16.758], [3.644, 3.937, 19.407], [2.61, 2.35, 21.769], [0.174, 7.496, 18.337], [5.333, 2.354, 21.956], [2.26, 2.312, 19.593], [2.218, 8.528, 17.91], [0.331, 4.197, 16.21], [8.151, 5.103, 15.386], [3.398, 1.147, 16.224], [1.17, 8.751, 13.998], [5.737, 7.773, 16.765], [6.628, 5.261, 17.81], [3.979, 7.592, 17.37], [1.684, 0.375, 16.642], [2.502, 5.639, 19.732], [7.007, 10.166, 14.814], [7.83, 1.27, 12.717], [3.555, 5.914, 16.611], [0.944, 2.315, 18.191], [8.577, 0.157, 14.063], [7.278, 6.601, 16.541], [8.933, 6.37, 17.71], [1.53, 8.995, 15.967], [8.708, 2.376, 17.404], [2.984, 9.502, 13.512], [4.594, 7.22, 11.749], [4.682, 8.556, 13.226], [0.669, 7.259, 16.279]]}, "structure_after_r2SCAN": {"cell_angstrom": [10.5, 10.5, 29.0], "elements": "O O O O O O O O Si O Si O O O Si O Si O O Si O Si O O Si Si Si O O O Si O O O Si O Si O O O Si O O O O O O O O Si Si Si Si O Si O O O O Si O O Si O Si O Si O O O Si Si Hf O O Hf Hf O O O O Hf O O O O O Hf O Hf O O O O Hf O O Hf O Hf O Hf O O O O O O Hf O O O O Hf Hf Hf O Hf O O Hf O O O Hf O Hf O O O Hf Hf O O Hf O Hf O O O Hf O Hf O O O Nb O O O Nb O Nb O O O O Nb Mg O Mg O Mg Mg O O", "tags": "0010101011011011001010000001111001010101011010001010001011110011101010112121222212122121111211212112121222112222121121221121221221221121111212111111111111111111111111", "positions_angstrom": [[5.346, 7.885, 5.542], [6.791, 5.822, 5.943], [8.84, 10.162, 10.031], [0.037, 2.566, 6.758], [7.6, 4.957, 12.607], [3.437, 4.273, 8.177], [0.514, 4.038, 12.008], [1.665, 0.792, 5.79], [1.633, -0.26, 11.274], [6.435, 0.51, 10.416], [1.586, 2.216, 6.552], [7.327, 5.148, 9.948], [0.998, 0.005, 9.787], [2.336, 8.826, 7.289], [7.335, 10.15, 9.369], [1.642, 3.427, 9.843], [7.77, 0.373, 6.391], [4.191, 5.452, 5.919], [6.968, 2.967, 11.151], [1.474, 7.513, 7.765], [5.093, 1.662, 12.366], [8.383, 5.905, 6.212], [7.542, 0.557, 7.987], [5.347, 9.317, 7.739], [9.937, 8.491, 6.002], [5.214, 8.133, 8.853], [2.143, 9.734, 5.928], [3.146, 7.684, 15.633], [5.219, 5.082, 11.527], [4.26, 7.982, 10.084], [10.079, 0.53, 10.492], [5.153, 6.782, 7.938], [8.458, 3.424, 8.078], [3.029, 3.356, 12.337], [2.932, 2.97, 8.992], [2.781, 0.747, 11.697], [5.375, 6.476, 6.341], [9.413, 6.184, 13.887], [8.534, 5.994, 7.838], [2.083, 8.684, 11.585], [9.028, 3.075, 6.58], [0.023, 7.122, 11.632], [9.903, 4.73, 9.778], [8.937, 9.77, 6.092], [2.395, 6.002, 11.63], [9.098, 7.178, 5.466], [3.725, 9.862, 5.487], [1.899, 6.135, 6.985], [9.891, 2.131, 10.423], [8.52, 4.809, 8.948], [7.943, 5.509, 14.052], [2.922, 4.879, 6.746], [5.168, 9.394, 6.11], [10.449, 7.977, 7.457], [10.07, 7.469, 13.168], [0.84, 8.941, 5.223], [6.778, 8.616, 9.414], [0.177, 0.106, 12.002], [4.659, -0.85, 16.399], [1.971, 4.572, 12.49], [6.382, 10.398, 5.677], [2.355, 1.893, 7.939], [1.482, 7.228, 10.961], [3.993, 2.385, 10.049], [6.555, 1.519, 11.664], [8.192, 1.866, 5.883], [3.72, 2.076, 11.63], [2.261, 3.598, 5.955], [1.531, 7.236, 9.372], [8.988, 4.465, 5.728], [0.192, 3.542, 10.501], [6.683, 4.559, 11.321], [3.47, 1.313, 23.264], [3.647, 5.382, 18.922], [2.181, 3.066, 23.634], [7.539, 1.476, 19.402], [0.805, 3.065, 22.164], [-0.318, 8.316, 21.867], [7.462, 4.808, 21.673], [7.457, 8.31, 21.673], [1.054, -0.519, 20.069], [3.467, 8.313, 23.264], [3.231, -0.14, 18.765], [4.936, 4.814, 21.866], [4.621, 6.563, 23.685], [8.583, 3.21, 19.122], [2.209, 8.314, 21.681], [8.705, 3.391, 16.964], [2.948, -0.095, 14.419], [1.2, 4.709, 15.861], [9.699, 8.43, 18.014], [7.427, 6.562, 23.625], [8.783, -0.141, 19.357], [9.277, -0.152, 15.409], [0.804, 6.566, 22.166], [6.886, 6.63, 14.655], [2.176, -0.436, 23.635], [7.949, 8.418, 19.563], [4.113, 7.974, 18.825], [3.472, 4.813, 23.262], [0.98, 4.76, 18.144], [6.056, 3.065, 22.159], [6.315, -0.52, 20.081], [9.867, 6.566, 23.689], [4.623, 3.064, 23.686], [2.179, 6.566, 23.637], [1.832, 4.982, 14.017], [0.974, 3.084, 20.14], [8.715, 8.313, 23.256], [2.212, 4.817, 21.68], [-0.315, 1.316, 21.868], [4.931, 8.316, 21.869], [6.12, 3.13, 19.986], [8.717, 1.314, 23.257], [9.819, -0.015, 17.476], [4.862, 2.919, 18.146], [4.618, -0.435, 23.688], [5.264, -0.864, 18.388], [7.425, -0.434, 23.622], [9.866, -0.436, 23.686], [5.334, 8.018, 14.978], [8.87, 8.583, 13.041], [7.428, 3.067, 23.634], [6.355, 6.571, 20.02], [6.048, -0.435, 22.156], [7.459, 1.322, 21.673], [2.31, 8.48, 19.558], [-0.312, 4.816, 21.873], [9.87, 3.063, 23.688], [6.879, 8.578, 17.931], [0.802, -0.435, 22.164], [8.717, 4.812, 23.259], [8.909, 6.585, 19.814], [1.192, 6.538, 20.038], [6.051, 6.565, 22.156], [5.83, 1.203, 18.221], [7.421, 4.981, 19.522], [3.58, 1.9, 16.724], [3.256, 2.914, 19.341], [2.21, 1.311, 21.682], [-0.219, 6.523, 18.3], [4.933, 1.316, 21.868], [1.881, 1.299, 19.506], [1.79, 7.52, 17.862], [-0.098, 3.263, 16.065], [7.908, 4.392, 15.259], [3.023, 0.179, 16.183], [0.808, 8.057, 14.006], [5.328, 6.786, 16.67], [6.317, 4.2, 17.641], [3.574, 6.622, 17.259], [1.295, -0.578, 16.588], [2.106, 4.614, 19.634], [6.655, 9.491, 14.575], [7.664, 0.975, 12.753], [3.116, 4.973, 16.509], [0.553, 1.357, 18.119], [8.236, -0.416, 13.937], [6.922, 5.706, 16.498], [8.554, 5.4, 17.689], [1.106, 8.054, 15.957], [8.313, 1.444, 17.341], [2.672, 8.559, 13.639], [4.463, 6.797, 11.58], [4.445, 7.804, 13.283], [0.216, 6.326, 16.236]]}, "run_times": ["melt and quench of 2 cells with the learned potential PET-MAD, 64 runs (166 atoms): 3,460 to 5,289 s each on 4 vCPUs (AMD EPYC).", "r²SCAN relaxation, 128 runs (166 atoms): 103 to 1,461 s each on 16 vCPUs (AMD EPYC, Intel Xeon).", "HSE06 single point, 4 runs (166 atoms): 423 to 511 s each on 16 vCPUs (AMD EPYC)."]}